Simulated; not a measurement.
{"formula": "Ca2Pt2Si", "space_group": "Fdd2", "property": "optical response and colour of a metal", "method": {"name": "r²SCAN", "program": "dft", "known_error": "In our tests on 21 metals, its reflectance near 633 nm missed the measured one by 4 percentage points in the median, but by 19 to 28 in copper, TiN and AuAl₂, and in an earlier test by 38 in VN."}, "notes": ["The spectrum is that of independent particles, without local fields or spin–orbit coupling. The free electrons' damping isn't calculated, but taken as 0.1 eV. The transitions between bands are smeared by 0.1 eV, and their lifetimes, which would smooth peaks and dips, are left out.", "A reflectance is a flat surface's at normal incidence, and the colour is that of its mirror reflection in daylight. They and ε are means over polarisations. The film is free-standing and has that mean ε, and the sunlight is AM1.5G. The sphere is far smaller than the wavelength, and a value for a range is a mean over photon energy.", "The lowest plasmon is taken as the first energy at which ε₁ rises through zero with an ε₂ under 2, or under 5 if that zero is sharp. The strongest peak of energy loss can lie far higher. Over 8 eV ε₁ often grazes zero, so the plasmon can be many eV wide, and another zero could have counted. Its energy hasn't been tested against measurement."], "caution": "The crystal's structure or ground state is in some doubt; see the notes after the results.", "values": {"unscreened_plasma_energy_of_free_electrons_eV": 2.81, "least_unscreened_plasma_energy_over_polarisations_eV": 1.61, "polarisation_of_plasmon_and_onset": "along b", "lowest_plasmon_eV": 12.91, "interband_onset_eV": null, "reflectance_percent": {"450 nm": 48, "550 nm": 52, "633 nm": 55, "650 nm": 56}, "permittivity_at_633_nm": {"ε1": -2.5, "ε2": 13}, "interband_ε2": {"0.5 eV": 63, "0.75 eV": 56, "1 eV": 30, "1.25 eV": 22, "1.5 eV": 17, "2 eV": 12, "3 eV": 7.0, "5 eV": 6.1}, "plasmonic_quality_−ε1/ε2_at_633_nm": 0.19, "colour_CIELAB": {"L*": 77, "a*": 1, "b*": 5, "C*": 5}, "sunlight_absorbed_by_an_opaque_piece_percent": 44, "daylight_through_a_10_nm_film_percent": 36, "width_of_hyperbolic_range_eV": 0.0, "absorption_of_a_small_sphere_in_water_um2_per_um3": {"400 to 700 nm": 24, "700 to 1350 nm": 5.2}, "mean_interband_ε2_from_800_to_2500_nm": 36}, "structure": {"cell": {"a": 9.749, "b": 15.252, "c": 5.632}, "sites": [["Ca", "16b", 0.0826, 0.2036, 0], ["Pt", "16b", 0.0928, 0.1283, 0.4974], ["Si", "8a", 0, 0, 0.2968]], "relaxed_in": "r²SCAN", "starting_structure": "a calculated one, made by putting other elements into a structure from the Materials Project or the Crystallography Open Database and relaxing it with the learned potential PET-OMat"}, "ground_state": {"method": "r²SCAN", "program": "dft", "energy_above_hull_meV_per_atom": 0, "magnetic_order": "none"}, "notes_on_the_results": {"notes": ["The free electrons' plasma energy is 2.81 eV (2.5 along a, 3.8 along b and 1.6 along c). The plasmon is given for light polarised along b, where the crystal conducts best. That polarisation's ε₁ first rises through zero at 4.39 eV, but with an ε₂ of 4.5 that is too damped to count as a plasmon. With such a loss a zero counts only if its width is under a fifth of its energy, and this one's width is 2.87 eV. The lowest zero that is sharp, or has little loss, is the plasmon at 12.91 eV.", "For light polarised along b, the ε₂ of the transitions between bands is already over 1 at 0.3 eV, the lowest energy that is looked at, so no onset is given. A clear window, in which it stays under 1 just above the plasmon, is looked for only where the plasmon lies under 5 eV.", "At 633 nm, by axis, ε is 1.7 + 16i along a, −13 + 8.7i along b and 3.9 + 13i along c. Depending on the polarisation, it reflects 49% along a, 76% along b and 42% along c, a contrast of 34 points.", "The absorption of a small sphere of it in water has no strong, clear peak between 0.5 and 5 eV, but rises to 59 μm² per μm³ by 5 eV. The sphere's plasmon needs ε₁ near −3.5 and a small ε₂.", "From 0.34 eV to 4.38 eV, ε₁ is negative for one polarisation and positive for another, and that is the widest of several such stretches. But to count as hyperbolic it has to be larger in size than ε₂ in both, and no such range is 0.05 eV wide. Within that stretch it comes nearest at 1.32 eV, where ε is 6.6 + 21i along a, −36 + 27i along b and 7.1 + 14i along c.", "The remaining notes are on the crystal's structure and ground state.", "Learned potentials relaxed some other structures of this formula and put them higher, and DFT didn't calculate them, so one may still be lower."]}, "run_times": {"this_property": ["r²SCAN single point with independent-particle optics (10 atoms, 288 k-points, 144-point k-mesh for the optics, 161 bands, k·p interpolation between the k-points): 2.1 min on 4 vCPUs (AMD EPYC)."]}}